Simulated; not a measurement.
{"formula": "La2AgAl2", "space_group": "C2/m", "property": "plasma frequency and Fermi velocity", "method": {"name": "r²SCAN", "program": "The DFT code and BoltzTraP2 26.3.1", "known_error": "In our tests on 28 metals, its plasma frequencies missed the measured ones by 13% in the median and were mostly too high, most of all in the magnets Fe and FeSn, at 1.7 and 2.6 times the measured."}, "notes": ["BoltzTraP2 interpolated the bands from 1639 irreducible k-points. The sums over the Fermi surface are at 300 K, without spin–orbit coupling. The plasma frequency is Drude's, unscreened. All electrons are taken to have one mean free path λ, which isn't calculated. Correlations that make electrons heavier are left out."], "values": {"plasma_frequency_eV": 2.38, "rms_fermi_velocity_1e5_m_per_s": 2.77, "resistivity_times_mean_free_path_1e-16_ohm_m2": 26.6, "lowest_plasma_frequency_eV": 2.23, "highest_plasma_frequency_eV": 2.61, "resistivity_times_mean_free_path_along_best_axis_1e-16_ohm_m2": 21.7, "resistivity_times_mean_free_path_along_worst_axis_1e-16_ohm_m2": 30.9}, "structure": {"cell": {"a": 10.975, "b": 4.794, "c": 11.241, "beta": 117.67}, "sites": [["La", "4i", 0.081, 0, 0.3929], ["La", "4i", 0.3142, 0, 0.8254], ["Ag", "4i", 0.3742, 0, 0.1458], ["Al", "4i", 0.0825, 0, 0.9436], ["Al", "4i", 0.3776, 0, 0.3892]], "relaxed_in": "r²SCAN", "starting_structure": "a calculated one from the Alexandria database"}, "ground_state": {"method": "r²SCAN", "program": "dft", "energy_above_hull_meV_per_atom": 47, "magnetic_order": "none"}, "notes_on_the_results": {"notes": ["The plasma frequency is 2.61 eV at 8° from [10−1], 2.28 at 9° from [101] and 2.23 along b, with a root mean square of 2.38. On their own k-mesh, these sums have 0.74 states per eV and atom at the Fermi level.", "The resistivity times λ is 21.7 × 10⁻¹⁶ Ω m² at 2° from [10−1], 29.2 at 3° from [101] and 30.9 along b, with a harmonic mean of 26.6."]}, "run_times": {"this_property": ["r²SCAN single point with band energies, 7 runs (10 atoms, 192 k-points): from 12 s (bands at 86 k-points) to 49 s (bands at 1,639 k-points) on 16 vCPUs (AMD EPYC), summing to 2.9 min.", "BoltzTraP2, band interpolation and Boltzmann transport, 4 runs (10 atoms, 7 bands): from 3 s (86 irreducible k-points) to 12 s (1,639 irreducible k-points) on 4 vCPUs (AMD EPYC), summing to 21 s.", "Together these used 47 vCPU-minutes."]}}